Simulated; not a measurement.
{"formula": "Ga2Se2S", "space_group": "Cc", "property": "lattice thermal conductivity", "of": {"temperature_K": 600}, "method": {"name": "the phonons' Boltzmann equation with three-phonon, four-phonon and isotope scattering, and wave-like tunnelling between branches, on forces from r²SCAN", "program": "The DFT code, phono3py 4.13 and FourPhonon 1.3, with our own scripts for the force constants", "known_error": "In our test of r²SCAN near 300 K on 44 crystals that are bonded in three dimensions, it lay typically 13% above single crystals' measured values and 50% above polycrystals', and one in ten was off by a factor of 2."}, "notes": ["The crystal is taken as perfectly ordered, and any mixing of its elements on one kind of site, as in a solid solution, would usually lower the conductivity, and greatly if their masses differ widely.", "The conductivity is a mean over directions, for the perfect lattice as it is at 0 K, whether or not that survives to this temperature.", "The force constants were fitted to the forces in 142 randomly displaced supercells, with Born charges found by perturbation theory with r²SCAN.", "The strongest bonds set the cubic forces' share, which says little of a loosely held atom.", "The carriers' medians are weighted by the heat that each mode carries, and that of the free path needn't be the product of the other two. These medians follow whichever modes still carry the heat, so more scattering can raise them.", "Branches are counted from the lowest at each wavevector.", "The phonons' mesh has 990 wavevectors, and a listed mode's share of the heat is that of all its equivalent wavevectors together. The modes nearest Γ also stand for the longer waves that the mesh misses, so their shares, and those of the lowest frequencies, depend on the mesh. The four-phonon rates are sampled at random, so the lifetime and share of a mode that is scattered mostly that way can be far off.", "Tunnelling between branches is in the conductivity, and is left out of the shares of the heat and of the medians.", "An element's sites are numbered in the order in which the structure lists them.", "Wavevectors q are in the reciprocal axes of the conventional cell.", "The remaining notes are on the crystal's structure and ground state.", "The gap in r²SCAN is typically 20 to 30% too narrow, by our tests."], "values": {"conductivity_W_per_m_K": 2.9, "conductivity_by_axis_W_per_m_K": {"a": 2.8, "b": 2.4, "c": 3.8}, "principal_conductivities_W_per_m_K": [2.4, 2.4, 3.8], "isotopically_pure_conductivity_W_per_m_K": 2.9, "conductivity_in_100_nm_grains_W_per_m_K": 1.9, "conductivity_by_axis_within_one_100_nm_grain_W_per_m_K": {"a": 1.9, "b": 1.6, "c": 2.5}, "frequency_below_which_heat_is_carried_in_100_nm_grains_cm-1": {"50%": 47, "90%": 87}, "percent_of_heat_by_the_lowest_three_branches_in_100_nm_grains": 76, "lattice_thermal_diffusivity_mm2_per_s": 1.7, "isochoric_heat_capacity_MJ_per_m3_K": 1.66, "heat_carriers": {"median_free_path_nm": 38, "median_speed_km_per_s": 2.0, "median_lifetime_ps": 17, "percent_of_heat_capacity_that_carries_half_the_heat": 0.92}, "frequency_below_which_heat_is_carried_cm-1": {"50%": 39, "90%": 75}, "percent_of_heat_by_frequency_cm-1": {"0 to 10": 1, "10 to 20": 18, "20 to 30": 19, "30 to 40": 12, "40 to 50": 18, "50 to 60": 12, "60 to 70": 7, "70 to 80": 5, "80 to 90": 2, "90 to 100": 2, "over 100": 4}, "percent_of_heat_by_branch": {"1": 29, "2": 28, "3": 26, "4": 5, "5": 4, "6": 1, "7 to 30": 7}, "modes_that_carry_the_most_heat": [{"branch": 1, "at": "q = (0, 0, 1/9)", "equivalent_wavevectors": 2, "frequency_cm-1": 12, "speed_km_per_s": 2.2, "lifetime_ps": 180, "percent_of_heat": 2.0}, {"branch": 3, "at": "q = (1/5, 0, −1/9)", "equivalent_wavevectors": 2, "frequency_cm-1": 23, "speed_km_per_s": 3.7, "lifetime_ps": 55, "percent_of_heat": 1.9}, {"branch": 3, "at": "q = (0, 1/11, 0)", "equivalent_wavevectors": 2, "frequency_cm-1": 18, "speed_km_per_s": 3.6, "lifetime_ps": 78, "percent_of_heat": 1.9}, {"branch": 3, "at": "q = (0, 1/11, 1/9)", "equivalent_wavevectors": 4, "frequency_cm-1": 30, "speed_km_per_s": 4.1, "lifetime_ps": 28, "percent_of_heat": 1.8}, {"branch": 3, "at": "q = (1/5, 1/11, −1/9)", "equivalent_wavevectors": 4, "frequency_cm-1": 29, "speed_km_per_s": 3.6, "lifetime_ps": 31, "percent_of_heat": 1.7}, {"branch": 3, "at": "q = (1/5, 0, 0)", "equivalent_wavevectors": 2, "frequency_cm-1": 22, "speed_km_per_s": 3.2, "lifetime_ps": 55, "percent_of_heat": 1.4}, {"branch": 2, "at": "q = (0, 1/11, 0)", "equivalent_wavevectors": 2, "frequency_cm-1": 11, "speed_km_per_s": 2.4, "lifetime_ps": 140, "percent_of_heat": 1.4}, {"branch": 1, "at": "q = (0, 1/11, 0)", "equivalent_wavevectors": 2, "frequency_cm-1": 9, "speed_km_per_s": 2.2, "lifetime_ps": 150, "percent_of_heat": 1.4}], "heat_capacity_weighted_anharmonic_linewidth_percent_of_frequency": 2.6, "that_linewidth_without_four_phonon_scattering_percent": 1.2, "cubic_forces_at_classical_thermal_displacements_percent_of_harmonic": 25, "four_phonon_percent_of_heat_carrying_phonons_scattering": 18, "tunnelling_percent_of_conductivity": 5}, "structure": {"cell": {"a": 11.625, "b": 6.636, "c": 7.375, "beta": 120.89}, "sites": [["Ga", "4a", 0, 0.0615, 0], ["Ga", "4a", 0.1574, 0.3972, 0.4925], ["Se", "4a", 0.0217, 0.4161, 0.1071], ["Se", "4a", 0.3595, 0.3997, 0.1147], ["S", "4a", 0.1965, 0.0894, 0.6265]], "relaxed_in": "r²SCAN", "starting_structure": "a calculated one from the Open Quantum Materials Database"}, "ground_state": {"method": "r²SCAN", "program": "dft", "energy_above_hull_meV_per_atom": 4, "magnetic_order": "none"}, "notes_on_the_results": {"notes": ["The direction of the lowest principal value lies 1° from the normal to b and c.", "The conductivity would be 27% higher without four-phonon scattering, and unchanged in the relaxation-time approximation.", "Our own correction for the longest sound waves, which phono3py's mesh samples poorly, gives 12% of the conductivity.", "The grains' walls are taken to scatter every phonon. The conductivity in grains includes 0.14 W/(m K) of tunnelling, which was calculated again with the walls' scattering added to the modes' widths. The values by axis within one grain include tunnelling.", "Tunnelling isn't calculated again for the mean values without four-phonon scattering and with one isotope of each element, but is held at 0.14 W/(m K).", "By the fitted force constants, the lowest optical mode at Γ is 61 cm⁻¹, moving the atoms mostly along b, with 45% of its kinetic energy on Ga (26% on Ga1 and 20% on Ga2), 38% on Se (21% on Se1 and 17% on Se2) and 17% on S; and the lowest mode of the waves that double the cell, at q = (1/2, 1/2, 0), is 40 cm⁻¹, with 50% of its kinetic energy on Se (28% on Se2 and 22% on Se1) and 43% on Ga (22% on Ga2 and 21% on Ga1). A mode can be low because its atoms are heavy, so these shares needn't show which atom is held most loosely.", "A separate calculation of its harmonic spectrum, by frozen waves, found no imaginary mode at its own wavevectors."]}, "run_times": {"this_property": ["Drawing of randomly displaced supercells: 2 s on 4 vCPUs (AMD EPYC).", "r²SCAN single point, 110 runs: from 7 s (50 atoms, 6 k-points) to 24 s (50 atoms, 12 k-points) on 16 vCPUs, summing to 25 min.", "r²SCAN single point, 36 runs (30 atoms): from 20 s to 31 s (both of those: 12 k-points) on 4 vCPUs (AMD EPYC), summing to 14 min.", "r²SCAN DFPT permittivity and Born charges with their ground state (10 atoms, 4×4×4 k-mesh, further k-points of its own for the field's response): 48 s on 16 vCPUs (AMD EPYC).", "phono3py and FourPhonon, phonon Boltzmann transport with three-phonon scattering and randomly sampled four-phonon processes, after a fit of force constants to given forces (10 atoms, 990 three-phonon q-points): 5.5 min on 16 vCPUs (AMD EPYC).", "Together these used 9.3 vCPU-hours."]}}